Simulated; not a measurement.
{"formula": "Th2Pd", "space_group": "I4/mcm", "property": "plasma frequency and Fermi velocity", "method": {"name": "r²SCAN", "program": "The DFT code and BoltzTraP2 26.3.1", "known_error": "In our tests on 28 metals, its plasma frequencies missed the measured ones by 13% in the median and were mostly too high, most of all in the magnets Fe and FeSn, at 1.7 and 2.6 times the measured."}, "notes": ["BoltzTraP2 interpolated the bands from 2176 irreducible k-points. The sums over the Fermi surface are at 300 K, without spin–orbit coupling. The plasma frequency is Drude's, unscreened. All electrons are taken to have one mean free path λ, which isn't calculated. Correlations that make electrons heavier are left out."], "structure": {"cell": {"a": 7.326, "c": 5.953}, "sites": [["Th", "8h", 0.1625, 0.6625, 0], ["Pd", "4a", 0, 0, 0.25]], "relaxed_in": "r²SCAN", "starting_structure": "a measured one from the Crystallography Open Database"}, "values": {"plasma_frequency_eV": 3.86, "rms_fermi_velocity_1e5_m_per_s": 3.97, "resistivity_times_mean_free_path_1e-16_ohm_m2": 14.2, "lowest_plasma_frequency_eV": 3.85, "highest_plasma_frequency_eV": 3.86, "resistivity_times_mean_free_path_along_best_axis_1e-16_ohm_m2": 14.1, "resistivity_times_mean_free_path_along_worst_axis_1e-16_ohm_m2": 14.3}, "ground_state": {"method": "r²SCAN", "program": "dft", "energy_above_hull_meV_per_atom": 1, "magnetic_order": "none"}, "notes_on_the_results": {"notes": ["The plasma frequency is 3.86 eV in the ab plane and 3.85 along c, with a root mean square of 3.86. On their own k-mesh, these sums have 0.96 states per eV and atom at the Fermi level.", "The resistivity times λ is 14.1 × 10⁻¹⁶ Ω m² in the ab plane and 14.3 along c, with a harmonic mean of 14.2."]}, "run_times": {"this_property": ["r²SCAN single point with band energies, 2 runs (6 atoms, 7×7×7 k-mesh): 14 s (bands at 59 k-points) and 19 s (bands at 126 k-points) on 4 vCPUs (AMD EPYC).", "r²SCAN single point with band energies, 8 runs (6 atoms, 7×7×7 k-mesh): from 9 s (bands at 320 k-points) to 25 s (bands at 1,088 k-points) on 16 vCPUs (AMD EPYC), summing to 2.1 min.", "BoltzTraP2, band interpolation and Boltzmann transport, 5 runs (6 atoms): from 6 s (8 bands, 59 irreducible k-points) to 52 s (8 bands, 2,176 irreducible k-points) on 4 vCPUs (AMD EPYC), summing to 81 s.", "Together these used 42 vCPU-minutes."]}}